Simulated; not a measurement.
{"formula": "Ba2CdPoO6", "space_group": "Fm-3m", "property": "refractive index and optical absorption", "method": {"name": "r²SCAN with spin–orbit coupling, by independent particles, with the shift that would give HSE06's gap without the coupling, and without excitons, local fields or phonons", "program": "dft", "known_error": "In our tests it missed 15 measured gaps of compounds of Tl, Pb or Bi by 0.4 eV on average, mostly too low, and eight refractive indices were 4% too high."}, "notes": ["Each transition is smeared by 0.1 eV, which limits how well an onset is placed.", "The onsets share the error of HSE06's gap. In our tests on 31 oxides and halides of Zn, Cd, Ga, In, Ge, Sn or Sb, HSE06's gap was nearly always narrower than the measured one, by 0.55 eV on average.", "The remaining notes are on the crystal's structure and ground state.", "Nearly all the compounds of Po from which the hull is built are copies of like elements' compounds, so a missing competing phase is likelier than usual.", "Without spin–orbit coupling, the gap in r²SCAN of a compound of Pb, Bi or Po can be far wider than the real one, as it is in PbTe and Bi₂Te₃."], "caution": "Some of these results are doubtful; see the notes after them.", "values": {"refractive_index_at_long_wavelengths": 2.23, "electronic_permittivity": 4.95, "refractive_index_at_589_nm": 2.36, "abbe_number": null, "onset_of_direct_absorption_at_1_per_μm_eV": 1.61, "onset_above_band_gap_eV": 0.71, "onset_of_direct_absorption_at_10_per_μm_eV": 2.93, "direct_absorption_at_589_nm_per_μm": 6.3, "efficiency_of_an_ideal_solar_cell_0.5_μm_thick_by_direct_absorption_percent": 16.6}, "structure": {"cell": {"a": 8.54}, "sites": [["Ba", "8c", 0.25, 0.25, 0.25], ["Cd", "4a", 0, 0, 0], ["Po", "4b", 0.5, 0.5, 0.5], ["O", "24e", 0.2614, 0, 0]], "relaxed_in": "r²SCAN", "starting_structure": "a guess, made by putting other elements into another crystal's structure, with its cell estimated from like compounds, by learned potentials and a fit to DFT's volumes"}, "ground_state": {"method": "r²SCAN", "program": "dft", "energy_above_hull_meV_per_atom": 0, "magnetic_order": "none"}, "notes_on_the_results": {"notes": ["Every transition is moved up by 0.67 eV, which without the coupling would make the least direct gap 0.89 eV, as in HSE06. The coupling widens r²SCAN's least direct gap by 0.02 eV, to 0.24 eV, which the shift makes 0.90 eV. It widens r²SCAN's band gap by 0.02 eV, and the same change turns the 0.89 eV in HSE06 into 0.90 eV.", "Direct absorption that is under 1 per μm, but can still matter in a thick piece, begins at the least direct gap of 0.90 eV.", "Up to 8 eV, the mean ε₂, smoothed by 0.1 eV, has peaks of 2.5 at 3.8 eV and 4.5 at 6.5 eV.", "Light of 589 nm lies above the direct gap, so the index there is the real part of a complex one, which we haven't tested and which can change fast with the wavelength. The index doesn't rise from 656 nm to 486, where it is 2.42 and 2.29, so it has no Abbe number.", "Sunlight (AM1.5G) offers 52.1 mA/cm² above the band gap of 0.90 eV, of which a film 500 nm thick on a mirror, with no reflection at its front, absorbs 29.9. With only the radiative loss of a perfect absorber with that gap, a film's efficiency would be 16.6%. That is as uncertain as the absorption near the edge.", "Without the coupling, by the same functional and shift, absorption would reach 1 per μm at 1.60 eV, which is 0.71 eV above its band gap of 0.89 eV; at 589 nm the absorption would be 6.5 per μm and the index 2.34; a film's efficiency would be 16.7%.", "The shift exceeds the unshifted direct gap with the coupling, so the strength of the absorption near the edge is uncertain."]}, "run_times": {"this_property": ["HSE06 single point with band energies, 2 runs (10 atoms, 5×5×5 k-mesh): 26 s (bands at 2 k-points) and 38 s (bands at 3 k-points) on 16 vCPUs (AMD EPYC).", "r²SCAN+SOC single point with band energies (10 atoms, 5×5×5 k-mesh, with a search for the band edges over many further k-points): 54 s on 16 vCPUs (Intel Xeon).", "r²SCAN+SOC ground state and band symmetries (10 atoms, 4×4×4 k-mesh): 9 s on 16 vCPUs (AMD EPYC).", "r²SCAN+SOC single point with independent-particle optics (10 atoms, 6×6×6 k-mesh, 30×30×30 k-mesh for the optics, 86 empty bands): 30 min on 16 vCPUs (AMD EPYC).", "r²SCAN single point with independent-particle optics (10 atoms, 6×6×6 k-mesh, 30×30×30 k-mesh for the optics, 43 empty bands): 70 s on 16 vCPUs (AMD EPYC).", "r²SCAN single point with independent-particle optics (10 atoms, 6×6×6 k-mesh, 43 empty bands, k·p interpolation between the k-points): 4.2 min on 4 vCPUs (Intel Xeon).", "Together these used 9.2 vCPU-hours."]}}